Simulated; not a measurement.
{"formula": "CeTeCl", "space_group": "P4/nmm", "property": "refractive index and optical absorption", "method": {"name": "r²SCAN+rVV10 by independent particles, moved to HSE06's gap, without excitons, local fields, phonons or spin–orbit coupling", "program": "dft", "known_error": "We have no test on magnets, and in our tests on 54 other crystals with direct gaps over 1.2 eV, it missed the refractive index measured below the gap by 3% on average."}, "notes": ["In a magnet one shift for all transitions is crude, and those within an ion's own shell, which colour many such crystals, are missing. If p, d or f levels of Te form a band edge, spin–orbit coupling mixes them, which can brighten a weak or forbidden transition, though not one that parity forbids, and can shrink the spread between polarisations. r²SCAN+rVV10 misplaces the f levels of Ce, so the transitions from or to them are unreliable.", "Spin–orbit coupling, which is left out, splits a partly filled f shell, and may change the gap and this spectrum markedly.", "The onsets share the error of HSE06's gap. We have no test on such magnets, and in our tests on 44 magnetic insulators of 3d metals HSE06 missed the measured gap by 0.7 eV on average.", "The remaining notes are on the crystal's structure and ground state.", "r²SCAN leaves the 4f electron of trivalent Ce at the Fermi level, which can make an insulator a metal. A partly filled 4f shell has several states in r²SCAN, and a calculation can end in one that is up to 0.1 eV per atom above the lowest.", "Beside the open 4f shell of trivalent Ce, Eu or Yb, the gap in r²SCAN+rVV10 usually opens at the 4f levels, and was 4 to 8 times too narrow in our tests on five oxides.", "r²SCAN+rVV10 can choose the wrong magnetic order, or give one to a crystal that really has none."], "caution": "Some of these results are doubtful; see the notes after them.", "values": {"refractive_index_at_long_wavelengths": 2.79, "electronic_permittivity": 7.79, "refractive_index_at_589_nm": 3.04, "refractive_index_at_589_nm_by_polarisation": {"across c": 3.11, "along c": 2.92}, "birefringence_at_long_wavelengths": 0.199, "birefringence_at_589_nm": 0.19, "abbe_number": null, "onset_of_direct_absorption_at_1_per_μm_eV": 1.37, "onset_above_band_gap_eV": 0.19, "onset_of_direct_absorption_at_10_per_μm_eV": 2.39, "direct_absorption_at_589_nm_per_μm": 7.3, "efficiency_of_an_ideal_solar_cell_0.5_μm_thick_by_direct_absorption_percent": 27.5}, "structure": {"origin_choice": 2, "cell": {"a": 4.493, "c": 8.219}, "sites": [["Ce", "2c", 0.25, 0.25, 0.2405], ["Te", "2c", 0.25, 0.25, 0.6381], ["Cl", "2a", 0.75, 0.25, 0]], "relaxed_in": "r²SCAN+rVV10", "starting_structure": "a calculated one from the Materials Project"}, "ground_state": {"method": "r²SCAN+rVV10", "program": "dft", "energy_above_hull_meV_per_atom": 0, "magnetic_order": "antiferromagnetic", "kind_of_order_is_decided_in_this_method": false}, "notes_on_the_results": {"notes": ["Every transition is moved up by 0.49 eV, which makes the least direct gap 1.18 eV, as in HSE06. That is also its band gap.", "The transition across r²SCAN+rVV10's least direct gap is weak: its Kane energy 2|p|²/m is 0.10 eV, as a mean over polarisations (0.15 across c and 0.00 along c). The first transition at that point whose mean Kane energy is 1 eV or more lies 1.93 eV higher.", "Some polarisation reaches 1 per μm at 1.33 eV, and at 1.52 eV all of them do, a spread of 0.20 eV. By axis, it is first reached at 1.33 eV across c and 1.52 eV along c.", "Up to 8 eV, the mean ε₂, smoothed, has a peak of 12 at 5.7 eV.", "Light of 589 nm lies above the direct gap, so the index there is the real part of a complex one, which we haven't tested and which can change fast with the wavelength. The mean index rises by 0.0400 from 656 to 486 nm, for an Abbe number of 51.1, which doesn't count, since the crystal absorbs at or near those wavelengths.", "Sunlight (AM1.5G) offers 41.2 mA/cm² above the band gap of 1.18 eV, of which a film 500 nm thick on a mirror, with no reflection at its front, absorbs 34.1. With only the radiative loss of a perfect absorber with that gap, a film's efficiency would be 27.5%.", "The remaining notes are on the crystal's structure and ground state.", "The magnetic order is undecided, since the lowest states are too close to rank with confidence.", "The gap depends on the order: in r²SCAN+rVV10 and on the same k-points, another state, with a net moment of 1.0 μB per formula unit, has a gap that is 0.09 eV narrower."]}, "run_times": {"this_property": ["HSE06 single point, 2 runs (12 atoms, 32 k-points, spin-polarised): 3.6 to 4.8 min each on 16 vCPUs (AMD EPYC).", "PBEsol+U single point, 2 runs (12 atoms, 8 k-points, spin-polarised): 15 to 27 s each on 4 vCPUs (AMD EPYC).", "PBEsol+U search for the lowest filling of the orbitals (12 atoms, 8 k-points, spin-polarised, light settings): 59 s on 4 vCPUs (AMD EPYC).", "r²SCAN+rVV10 single point with independent-particle optics, 2 runs (12 atoms, 120 k-points, spin-polarised): 5.9 min (1 k-point for the optics, 67 empty bands) and 18 min (108 empty bands) on 16 vCPUs (AMD EPYC).", "Together these used 8.8 vCPU-hours."]}}